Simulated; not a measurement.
{"formula": "Li4ZnN3H3", "space_group": "Imm2", "property": "refractive index and optical absorption", "method": {"name": "r²SCAN by independent particles, moved to HSE06's gap, without excitons, local fields, phonons or spin–orbit coupling", "program": "dft", "known_error": "In our tests on 54 crystals with direct gaps over 1.2 eV, it missed the refractive index measured below the gap by 3% on average, while Abbe numbers were about a quarter too high, and absorption near the edge was often only half the measured."}, "notes": ["The onsets share the error of HSE06's gap. In our tests on 150 semiconductors to which it gave 1 to 4 eV, HSE06 missed the measured gap by 0.3 eV on average, and was up to about 1 eV too narrow in ionic ones.", "The remaining notes are on the crystal's structure and ground state.", "The gap in r²SCAN is typically 20 to 30% too narrow, by our tests."], "values": {"refractive_index_at_long_wavelengths": 1.91, "electronic_permittivity": 3.63, "refractive_index_at_589_nm": 1.95, "refractive_index_at_589_nm_by_polarisation": {"along a": 2.01, "along b": 1.96, "along c": 1.88}, "birefringence_at_long_wavelengths": 0.097, "birefringence_at_589_nm": 0.129, "abbe_number": 25, "onset_of_direct_absorption_at_1_per_μm_eV": 3.52, "onset_above_band_gap_eV": 0.03, "onset_of_direct_absorption_at_10_per_μm_eV": 4.87, "direct_absorption_at_589_nm_per_μm": 0, "efficiency_of_an_ideal_solar_cell_0.5_μm_thick_by_direct_absorption_percent": 1.1}, "structure": {"cell": {"a": 3.59, "b": 10.448, "c": 4.697}, "sites": [["Li", "4d", 0, 0.3183, 0], ["Li", "4d", 0, 0.333, 0.4986], ["Zn", "2a", 0, 0, 0.0342], ["N", "2b", 0, 0.5, 0.7332], ["N", "4d", 0, 0.165, 0.761], ["H", "2b", 0, 0.5, 0.9504], ["H", "4d", 0, 0.1052, 0.5879]], "relaxed_in": "r²SCAN", "starting_structure": "a calculated one, made by putting other elements into a structure from the Materials Project or the Crystallography Open Database and relaxing it with the learned potential PET-OMat"}, "ground_state": {"method": "r²SCAN", "program": "dft", "energy_above_hull_meV_per_atom": 1, "magnetic_order": "none"}, "notes_on_the_results": {"notes": ["Every transition is moved up by 0.86 eV, which makes the least direct gap 3.49 eV, as in HSE06. That is also its band gap.", "The transition across r²SCAN's least direct gap, at Γ, is allowed: its Kane energy 2|p|²/m is 2.42 eV, as a mean over polarisations (7.3 along a, 0.00 along b and 0.00 along c).", "Some polarisation reaches 1 per μm at 3.49 eV, and at 4.65 eV all of them do, a spread of 1.16 eV. By axis, it is first reached at 3.49 eV along a, 3.83 eV along b and 4.65 eV along c.", "Up to 10 eV, the mean ε₂, smoothed by 0.1 eV, has peaks of 4.2 at 7.4 eV and 3.7 at 9.3 eV."]}, "run_times": {"this_property": ["HSE06 single point with band energies (11 atoms, 135 k-points, bands at 1 k-point): 12 s on 16 vCPUs (Intel Xeon).", "r²SCAN single point with independent-particle optics (11 atoms, 200 k-points, 100-point k-mesh for the optics, 46 bands, k·p interpolation between the k-points): 33 s on 4 vCPUs (Intel Xeon).", "r²SCAN single point with independent-particle optics (11 atoms, 200 k-points, 1 k-point for the optics, 16 empty bands): 13 s on 4 vCPUs (Intel Xeon).", "Together these used 6.3 vCPU-minutes."]}}